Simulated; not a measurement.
{"formula": "AgHg2I", "space_group": "R3m", "property": "Bader charges", "method": {"name": "r²SCAN+rVV10, with Bader's analysis of the density", "program": "our DFT code", "known_error": "In our tests on over 100 crystals, our DFT code's and VASP's mean charges of an element differed by 0.01 e in the median, and by about 0.3 e at most, in perchlorates, where our DFT code's match a calculation with all the electrons."}, "notes": ["A Bader charge is not an oxidation state: in a salt it's usually smaller, and in an alloy it also counts how the atoms share the space.", "Our own script averages the atoms' charges, and gives any maximum of the density on a bond between two like atoms of a non-metal or metalloid to those atoms.", "The values leave out spin–orbit coupling.", "The remaining notes are on the crystal's structure and ground state.", "The ground state's two gaps alone don't show whether spin–orbit coupling has inverted the bands.", "r²SCAN+rVV10 puts Cu's and Ag's filled d levels too high, so such a compound's gap is typically 0.6 to 1.1 eV too narrow, and can close.", "With spin–orbit coupling a gap in r²SCAN+rVV10 is usually too narrow, unless the bands are inverted, so it needn't be nearer the real one than the gap without."], "caution": "The crystal's structure or ground state is in some doubt; see the notes after the results.", "values": {"mean_charges_e": {"Ag": 0.3, "Hg": 0.02, "I": -0.35}, "mean_basin_volumes_Å3": {"Ag": 23.3, "Hg": 33.9, "I": 43.8}}, "structure": {"cell": {"a": 4.897, "c": 19.727}, "sites": [["Ag", "3a", 0, 0, 0], ["Hg", "3a", 0, 0, 0.143], ["Hg", "3a", 0, 0, 0.8538], ["I", "3a", 0, 0, 0.6564]], "relaxed_in": "r²SCAN+rVV10", "starting_structure": "a calculated one from the Alexandria database"}, "ground_state": {"method": "r²SCAN+rVV10", "program": "our DFT code", "energy_above_hull_meV_per_atom": 120, "magnetic_order": "none"}, "notes_on_the_results": {"notes": ["The remaining notes are on the crystal's structure and ground state.", "Another structure of this formula, one from Alexandria in space group Cm, lies 52 meV per atom below the crystal."]}, "run_times": {"this_property": ["Our DFT code, r²SCAN+rVV10 single point with Bader charges (4 atoms, 320 k-points): 10 s on 4 vCPUs (AMD EPYC)."]}}